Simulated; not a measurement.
{"material": "amorphous Ta₈₄Zr₁₆ oxide", "family": "optical oxide films and glasses", "design": {"base": "Ta", "second": "Zr", "second_percent": 16, "third": null, "third_percent": 0, "fourth": null, "fourth_percent": 0}, "nominal_atomic_percent": {"O": 70.76, "Ta": 24.56, "Zr": 4.68}, "method": "One cell of this glass, which learned potentials quenched from the melt and DFT then relaxed. One cell's values scatter about the glass's. Springs kept the hot anions from pairing. So fast a quench leaves more disorder than a real glass has, and the composition may really crystallise or unmix. VASP then calculated the cells in r²SCAN+rVV10 at one k-point, without spin. A learned potential proposes how the ions follow a strain or a field, and directions in which it slides are pinned. That can leave one cell's modulus a fifth too high. The moduli are Voigt's averages, an upper bound. Neighbours are counted within 1.32 times the cation's usual distance to its three nearest anions, and their means are over the cations. The mean bond length averages each kind of bond's median. The formation energy is from the elements' crystals and molecules, with no correction. The electrons' responses are plain r²SCAN's. The spectrum is of independent electrons on a finer mesh, with the empty bands raised by HSE06's shift. Tauc's line is fitted where α is 30,000 to 200,000 per cm, and no gap is given where it ends well below the cells' lowest transitions. The index is at 633 nm, from ε∞ in a finite field, with that spectrum's dispersion.", "check_against_measurements": {"summary": "Against measurements on dense films and bulk glasses of oxides and oxynitrides, this method's mean error, and its root-mean-square error in a change, were: density 1% low and 5% (45 cases); Young's modulus 18% low and 21% (29 cases); index 1% high and 3% (34 cases); dielectric constant κ 3% low and 37% (76 cases); Tauc gap 13% low and 23% (31 cases, and 1 with no value). Over amorphous materials of all sorts, they were 1% high and 2% for 50 bond lengths, and 1% high and 13% for 53 coordination numbers. No formation energy or thermal conductivity was compared.", "properties": {"density": {"bar": "met", "least_change_taken_as_resolved": "12%"}, "Young's modulus": {"bar": "missed, with an error in a change of 21% (23% among films), against a bar of 11% and 64% for predicting no change", "least_change_taken_as_resolved": "26%"}, "refractive index": {"bar": "missed, with an error in a change of 4.1% among films, against a bar of 3.5% and 19% for predicting no change", "least_change_taken_as_resolved": "7%"}, "dielectric constant κ": {"bar": "missed, with an error in a change of 37% (45% among films), against a bar of 15% and 90% for predicting no change", "least_change_taken_as_resolved": "57%"}, "Tauc gap": {"bar": "missed, with an error in a change of 23%, against a bar of 9% and 39% for predicting no change", "least_change_taken_as_resolved": "26%"}, "mean bond length": {"bar": "missed, with an error in a change of 2.7% among films, against a bar of 2% and 22% for predicting no change", "least_change_taken_as_resolved": "4%"}, "mean coordination number": {"bar": "missed, with an error in a change of 13% (15% among films), against a bar of 10% and 69% for predicting no change", "least_change_taken_as_resolved": "17%"}}}, "atoms_in_the_cell": {"O": 70, "Ta": 24, "Zr": 5}, "density_g_per_cm3": 7.396, "youngs_modulus_gpa": 99.843, "mean_coordination": 5.69, "mean_bond_length_angstrom": 1.984, "formation_energy_ev_per_atom": -3.117, "static_dielectric_constant": 19.871, "refractive_index": 2.137, "tauc_gap_ev": 4.622, "bulk_modulus_gpa": 77.744, "shear_modulus_gpa": 38.821, "electronic_dielectric_constant": 4.38, "hse06_gap_between_levels_at_gamma_ev": 4.675, "failures": [], "structure_from_the_learned_potential": {"cubic_cell_side_angstrom": 11.077, "positions_angstrom": {"O": [[4.476, 10.595, 8.993], [9.499, 8.457, 1.679], [5.378, 8.048, 1.122], [2.736, 5.899, 5.131], [4.771, 9.182, 6.174], [6.555, 8.028, 4.685], [10.013, 2.33, 1.216], [2.982, 2.185, 8.274], [6.103, 4.255, 3.597], [4.006, 0.84, 6.425], [1.511, 6.728, 7.436], [7.284, 3.411, 6.113], [10.209, 10.979, 0.222], [9.225, 1.251, 9.057], [10.815, 1.793, 3.785], [7.588, 3.33, 0.055], [2.516, 8.954, 0.683], [7.184, 0.596, 0.378], [3.726, 0.898, 3.405], [9.64, 7.687, 10.337], [9.045, 3.698, 8.486], [9.719, 4.981, 11.056], [10.808, 7.512, 4.322], [5.113, 2.317, 1.816], [1.88, 7.349, 2.862], [1.713, 11.07, 10.036], [0.073, 5.221, 5.718], [1.364, 4.326, 0.276], [0.865, 4.146, 8.394], [0.626, 4.483, 3.125], [0.624, 0.861, 7.626], [4.292, 3.345, 5.062], [4.1, 6.99, 7.373], [4.787, 6.725, 3.163], [9.058, 4.074, 4.009], [3.916, 9.267, 3.288], [7.075, 9.594, 2.485], [7.637, 8.491, 6.888], [2.126, 8.814, 8.781], [3.208, 4.91, 9.333], [1.301, 6.794, 9.926], [4.058, 10.986, 0.526], [10.496, 9.745, 8.853], [0.419, 10.032, 2.653], [11.063, 6.556, 1.489], [3.15, 6.3, 0.927], [9.974, 3.034, 6.282], [6.336, 7.229, 8.461], [5.751, 5.849, 5.636], [7.292, 6.393, 10.974], [3.146, 4.559, 2.799], [7.302, 1.67, 3.507], [5.352, 2.22, 9.722], [1.506, 1.119, 1.648], [5.778, 11.065, 4.597], [6.524, 1.221, 7.593], [0.422, 2.29, 10.009], [1.438, 2.83, 5.535], [9.862, 6.259, 8.079], [4.208, 7.876, 9.931], [8.459, 6.242, 5.476], [9.01, 0.058, 2.567], [2.354, 8.624, 5.35], [2.057, 0.009, 5.288], [8.449, 0.611, 5.722], [3.154, 2.497, 0.029], [7.864, 6.651, 2.414], [10.726, 8.201, 6.639], [7.237, 9.196, 10.483], [8.897, 9.386, 4.514]], "Ta": [[6.493, 7.799, 2.865], [10.92, 0.346, 9.408], [1.34, 7.145, 5.589], [7.698, 11.004, 4.141], [9.028, 8.043, 5.779], [4.801, 1.143, 8.192], [2.108, 3.357, 9.785], [5.765, 7.57, 6.59], [10.445, 4.624, 7.475], [10.732, 0.892, 2.143], [3.341, 1.243, 1.504], [6.262, 2.136, 0.264], [9.134, 6.606, 0.626], [2.019, 1.423, 6.532], [10.859, 3.576, 4.523], [3.551, 7.891, 1.863], [2.91, 6.748, 8.892], [3.772, 10.2, 4.911], [1.641, 5.384, 1.735], [6.2, 7.708, 10.249], [4.206, 5.064, 4.272], [7.473, 4.701, 4.841], [0.077, 8.242, 2.644], [3.025, 9.783, 10.085]], "Zr": [[11.049, 7.777, 8.764], [8.442, 10.097, 0.821], [8.415, 1.982, 7.215], [5.379, 2.039, 3.939], [9.561, 3.113, 10.482]]}}, "structure_relaxed_by_dft": {"cubic_cell_side_angstrom": 10.994, "positions_angstrom": {"O": [[4.46, 10.502, 8.931], [9.417, 8.389, 1.71], [5.354, 7.977, 1.11], [2.697, 5.833, 5.097], [4.75, 9.131, 6.182], [6.521, 7.935, 4.676], [9.897, 2.342, 1.219], [2.971, 2.159, 8.177], [6.017, 4.198, 3.538], [3.968, 0.806, 6.329], [1.466, 6.632, 7.406], [7.183, 3.306, 5.989], [10.163, 10.89, 0.227], [9.116, 1.264, 9.034], [10.693, 1.763, 3.787], [7.487, 3.407, 0.098], [2.43, 8.881, 0.69], [7.18, 0.657, 0.367], [3.714, 0.861, 3.431], [9.547, 7.706, 10.298], [8.925, 3.701, 8.407], [9.7, 4.984, 10.908], [10.721, 7.43, 4.296], [5.084, 2.284, 1.855], [1.9, 7.274, 2.875], [1.706, 0.015, 9.942], [0.064, 5.217, 5.661], [1.37, 4.268, 0.255], [0.823, 4.116, 8.343], [0.616, 4.457, 3.068], [0.562, 0.928, 7.546], [4.24, 3.302, 5.08], [4.051, 6.922, 7.302], [4.745, 6.662, 3.144], [8.974, 4.076, 3.909], [3.951, 9.195, 3.264], [7.023, 9.511, 2.442], [7.586, 8.473, 6.867], [2.1, 8.748, 8.69], [3.201, 4.845, 9.255], [1.28, 6.746, 9.895], [4.045, 10.851, 0.556], [10.389, 9.694, 8.751], [0.444, 9.99, 2.648], [0.012, 6.528, 1.469], [3.174, 6.251, 0.896], [9.866, 3.067, 6.216], [6.301, 7.112, 8.393], [5.68, 5.77, 5.585], [7.243, 6.348, 10.921], [3.127, 4.469, 2.745], [7.281, 1.662, 3.485], [5.364, 2.23, 9.586], [1.505, 1.196, 1.664], [5.785, 10.936, 4.583], [6.494, 1.136, 7.465], [0.405, 2.27, 9.955], [1.426, 2.861, 5.457], [9.718, 6.29, 8.002], [4.164, 7.833, 9.858], [8.389, 6.15, 5.517], [8.955, 0.024, 2.53], [2.369, 8.567, 5.303], [1.985, 0.006, 5.238], [8.475, 0.586, 5.676], [3.201, 2.45, 0.013], [7.822, 6.547, 2.436], [10.698, 8.187, 6.586], [7.143, 9.167, 10.344], [8.849, 9.27, 4.468]], "Ta": [[6.449, 7.723, 2.852], [10.832, 0.37, 9.333], [1.313, 7.087, 5.552], [7.681, 10.896, 4.105], [8.975, 7.966, 5.778], [4.785, 1.122, 8.103], [2.097, 3.3, 9.709], [5.725, 7.508, 6.552], [10.33, 4.639, 7.418], [10.657, 0.898, 2.12], [3.349, 1.225, 1.53], [6.192, 2.167, 0.265], [9.078, 6.563, 0.653], [1.985, 1.446, 6.455], [10.757, 3.566, 4.462], [3.529, 7.856, 1.858], [2.877, 6.676, 8.831], [3.712, 10.116, 4.908], [1.663, 5.344, 1.7], [6.148, 7.645, 10.169], [4.162, 5.0, 4.246], [7.395, 4.658, 4.775], [0.1, 8.198, 2.632], [3.006, 9.705, 10.016]], "Zr": [[10.957, 7.749, 8.72], [8.369, 10.02, 0.775], [8.362, 1.944, 7.152], [5.374, 2.0, 3.993], [9.44, 3.11, 10.412]]}}, "run_times": ["melt and quench on the learned potential PET-MAD-S 1.6 (with VASP's single points, to correct its pressure), 6 runs (96 to 99 atoms): 4,918 to 5,820 s each on 4 vCPUs (AMD EPYC).", "r²SCAN+rVV10 relaxation in VASP, 6 runs (96 to 99 atoms): 675 to 1,423 s each on 16 vCPUs (AMD EPYC, Intel Xeon).", "r²SCAN response to a field in VASP, 4 runs (96 to 99 atoms): 1,618 to 2,740 s each on 16 vCPUs (AMD EPYC, Intel Xeon).", "r²SCAN response to a field in VASP (again, by damped steps, as the Born charges had missed their sum rule) (99 atoms): 4,318 s on 16 vCPUs (AMD EPYC).", "r²SCAN+rVV10 force constants in VASP, 4 runs (96 to 99 atoms): 504 to 664 s each on 16 vCPUs (AMD EPYC, Intel Xeon).", "r²SCAN+rVV10 elastic constants in VASP, 6 runs (96 to 99 atoms): 1,121 to 1,458 s each on 16 vCPUs (AMD EPYC).", "HSE06 levels in VASP, 4 runs (96 to 99 atoms): 208 to 358 s each on 16 vCPUs (AMD EPYC, Intel Xeon).", "r²SCAN optical spectrum in VASP, 4 runs (96 to 99 atoms): 808 to 982 s each on 16 vCPUs (AMD EPYC, Intel Xeon)."]}